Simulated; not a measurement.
{"material": "Hf₅Ga₃ on AlGaAs₂(001)", "family": "metallic compounds on III–V and II–VI semiconductors", "design": {"semiconductor": "AlGaAs2", "face": "(001)", "contact": "Hf5Ga3"}, "name": "Hf₅Ga₃ on AlGaAs₂(001)", "semiconductor": "AlGaAs2", "semiconductor_face": "(001)", "contact": "Hf5Ga3", "contact_structure": "relaxed from COD 1523286", "contact_space_group": "P6_3/mcm", "spin": "none, so any magnetic order is left out", "terminating_element": null, "segregated_element": null, "method": "Periodic cells of alternating semiconductor and contact, each with two interfaces and its own orientation of the contact, which takes the strain. The learned potential PET-MAD chose each cell's endings and arrangement. Our DFT code then relaxed all but the semiconductor's middle in r²SCAN (with that build's own PAW datasets, at 480 eV). That build's own runs of the bulk crystals set its energies and levels against tables of the crystals' lattices, energies of formation and HSE06 band edges. Those tables and the comparison with measurements were made beforehand, with older builds of our DFT code. A barrier joins r²SCAN's Fermi level to the bulk's HSE06 band edges through the electrostatic potential in that middle, with spin–orbit coupling in the valence edge. It and the interface energy are means of the cell's two interfaces. The interface energy is against the bulk semiconductor and the strained contact, whose strain energy is the learned potential's, at the chemical potentials given, which are in the middle of any range that is left free, and against the pure element for any added atoms. That with no reservoir has each cell at the potentials that favour it least, of those that the two crystals allow with the difference between the two mixed elements held as given. A relaxation has settled once its forces are under 0.12 eV/Å and the next step promises under 0.03 eV, or once they are under 0.35 eV/Å and two steps have gained under 0.03 eV.", "check_against_measurements": {"summary": "This method failed its comparison with measurements on such contacts. Against 47 published barriers of cleanly laid contacts on III–V crystals, nearly all pure metals and two on an antimony-covered face, it was 0.30 eV off (root mean square), and 0.19 eV too low on average. The difference between two contacts on one crystal was 0.22 eV off, which is worse than the 0.17 eV of predicting none, though the difference between two semiconductors under one metal did beat that. These compounds, the ordered alloys and interface energies are unchecked. So these values are this method's, and aren't known to be a real contact's.", "properties": {}}, "notes": ["arsenic's chemical potential is against its layers as r²SCAN relaxed them, which lie much further apart than in grey arsenic", "every interface is clean and at 0 K; the search lets the outer 3 to 4 Å of each crystal mix, which for a reactive metal can take up most or all of the contact, as that may be only 11 Å thick", "the search is short and can miss the lowest arrangement, and the barriers have no image lowering or band bending", "the k-mesh is shifted to leave out the zone's centre, so states at a band's very edge aren't sampled; a negative barrier means that the Fermi level lies in the band, and its size is rough", "VASP supplied the band edges' small steps from the k-mesh to the true extrema, and the spin–orbit shift", "the two mixed elements' chemical potentials differ as the energies of formation of AlAs and GaAs do, or as nearly as the contact allows", "AlGaAs₂ is an ordered crystal, which stands for the alloy with equal parts", "a parent compound's calculated gap is 0.2 to 0.4 eV too narrow, so this crystal's is probably narrower than the real alloy's"], "caution": "Some of these results are doubtful; see the notes after them.", "electron_barrier_eV": 0.83, "hole_barrier_eV": 0.91, "hse06_band_gap_eV": 1.74, "interface_energy_J_per_m2": 0.26, "interface_energy_with_no_reservoir_J_per_m2": 0.53, "values_are": "means over the cells", "cells_without_a_result": 0, "barrier_standard_error_eV": 0.15, "barrier_standard_error_is": "from these cells' scatter", "chemical_potentials_against_the_elements_eV": {"Al": -0.79, "Ga": -0.45, "As": -0.45, "Hf": -0.55}, "cells": [{"contact_face": "(10-10)", "contact_strains_percent": [6.0, 0.9], "area_angstrom2": 96.7, "formula": "Al23As53Ga50Hf44", "electron_barrier_eV": 0.68, "hole_barrier_eV": 1.06, "interface_energy_J_per_m2": 0.23, "rough_electron_barriers_at_the_semiconductors_upper_and_lower_faces_from_the_field_in_its_middle_eV": [0.55, 0.81], "k_mesh": [4, 2, 1], "largest_force_eV_per_angstrom": 0.073, "relaxation_settled": true, "thickest_mixed_layer_angstrom": 2.2, "contact_atoms": 70, "contact_atoms_over_3.6_angstrom_from_the_semiconductors": 39, "structure_from_the_learned_potential": {"lattice_angstrom": [[8.029, 0.0, 0.0], [0.0, 12.044, 0.0], [2.786, -3.775, 37.669]], "species": ["Ga", "Ga", "Ga", "Ga", "Hf", "Hf", "Hf", "Hf", "Hf", "Hf", "Hf", "Hf", "Ga", "As", "Ga", "As", "Hf", "Ga", "Hf", "Hf", "As", "As", "As", "Al", "Al", "Al", "Al", "Al", "As", "As", "As", "As", "As", "As", "Ga", "Ga", "Ga", "Ga", "Ga", "Ga", "As", "As", "As", "As", "As", "As", "Al", "Al", "Al", "Al", "Al", "Al", "As", "As", "As", "As", "As", "As", "Ga", "Ga", "Ga", "Ga", "Ga", "Ga", "As", "As", "As", "As", "As", "As", "Al", "Al", "Al", "Al", "Al", "Al", "As", "As", "As", "As", "As", "As", "Ga", "Ga", "Ga", "Ga", "Ga", "Ga", "As", "As", "As", "As", "As", "As", "Al", "Al", "Al", "Al", "Al", "Al", "As", "As", "As", "As", "As", "As", "Ga", "Ga", "Ga", "Ga", "Ga", "Ga", "Hf", "As", "Ga", "As", "As", "As", "Hf", "Hf", "Hf", "As", "Hf", "Ga", "Ga", "As", "Hf", "Hf", "Hf", "Hf", "Hf", "Hf", "Hf", "Hf", "Ga", "Ga", "Ga", "Ga", "Ga", "Ga", "Ga", "Ga", "Hf", "Hf", "Hf", "Hf", "Hf", "Hf", "Hf", "Hf", "Hf", "Hf", "Hf", "Hf", "Ga", "Ga", "Ga", "Ga", "Hf", "Hf", "Hf", "Hf", "Hf", "Hf", "Hf", "Hf", "Ga", "Ga", "Ga", "Ga"], "cartesian_positions_angstrom": [[3.53, 0.305, -14.453], [0.387, 3.292, -14.287], [0.392, 9.382, -14.281], [3.581, 6.309, -14.232], [6.045, 7.818, -13.982], [6.032, 4.826, -13.925], [5.969, 10.844, -13.903], [5.959, 1.824, -13.862], [0.941, 0.473, -13.251], [0.988, 6.322, -13.191], [2.978, 3.221, -13.163], [2.979, 9.438, -13.165], [4.152, 0.496, -12.047], [5.221, 9.024, -11.742], [6.804, 6.404, -11.736], [5.234, 3.6, -11.654], [7.918, 9.446, -11.607], [6.831, 0.235, -11.578], [7.901, 3.174, -11.575], [4.026, 6.209, -11.411], [2.077, 11.307, -11.224], [1.931, 7.833, -11.14], [1.917, 4.634, -11.106], [2.167, 1.767, -10.524], [5.84, 10.633, -9.88], [5.825, 1.761, -9.821], [2.055, 9.663, -9.501], [6.302, 6.107, -9.372], [0.043, 2.14, -8.778], [4.019, 6.049, -8.605], [3.79, 1.991, -8.563], [7.871, 9.895, -8.532], [0.454, 6.005, -8.487], [4.077, 10.048, -8.296], [7.976, 0.057, -7.283], [4.001, 4.034, -7.149], [0.048, 4.054, -7.105], [8.032, 7.877, -7.022], [4.107, 7.941, -7.029], [3.912, 0.082, -7.007], [6.014, 0.029, -5.725], [6.027, 3.997, -5.717], [6.062, 8.013, -5.604], [1.881, 0.014, -5.693], [2.037, 4.003, -5.659], [2.053, 8.04, -5.656], [6.022, 10.037, -4.256], [6.022, 2.007, -4.256], [6.022, 6.022, -4.256], [2.007, 10.037, -4.256], [2.007, 2.007, -4.256], [2.007, 6.022, -4.256], [0.0, 10.037, -2.844], [0.0, 2.007, -2.844], [0.0, 6.022, -2.844], [4.015, 10.037, -2.844], [4.015, 2.007, -2.844], [4.015, 6.022, -2.844], [0.0, 0.0, -1.422], [8.029, 4.015, -1.422], [8.029, 8.029, -1.422], [4.015, 12.044, -1.422], [4.015, 4.015, -1.422], [4.015, 8.029, -1.422], [6.022, 0.0, -0.0], [6.022, 4.015, -0.0], [6.022, 8.029, -0.0], [2.007, 0.0, -0.0], [2.007, 4.015, -0.0], [2.007, 8.029, -0.0], [6.022, 10.037, 1.411], [6.022, 2.007, 1.411], [6.022, 6.022, 1.411], [2.007, 10.037, 1.411], [2.007, 2.007, 1.411], [2.007, 6.022, 1.411], [0.0, 10.037, 2.822], [0.0, 2.007, 2.822], [0.0, 6.022, 2.822], [4.015, 10.037, 2.822], [4.015, 2.007, 2.822], [4.015, 6.022, 2.822], [0.0, 0.0, 4.245], [8.029, 4.015, 4.245], [8.029, 8.029, 4.245], [4.015, 12.044, 4.245], [4.015, 4.015, 4.245], [4.015, 8.029, 4.245], [6.04, 0.102, 5.684], [6.017, 3.932, 5.664], [6.03, 8.073, 5.692], [2.008, -0.026, 5.689], [1.987, 3.983, 5.697], [2.004, 7.984, 5.67], [5.912, 5.964, 6.937], [6.126, 10.16, 7.036], [2.084, 9.973, 7.048], [1.971, 5.998, 7.088], [1.94, 1.975, 7.116], [6.053, 2.027, 7.249], [7.866, 5.844, 8.415], [4.126, 10.141, 8.432], [3.921, 2.057, 8.538], [0.114, 10.134, 8.502], [4.002, 6.154, 8.504], [0.045, 1.963, 8.778], [7.633, 8.012, 9.512], [3.214, 4.082, 9.708], [3.523, 0.03, 9.864], [5.154, 8.605, 10.018], [0.811, 11.962, 10.1], [0.516, 4.05, 10.194], [5.822, 5.806, 10.464], [1.156, 7.317, 11.277], [4.67, 10.146, 11.946], [4.767, 3.902, 11.916], [5.036, 0.853, 11.967], [4.324, 7.203, 12.195], [2.518, 5.154, 12.302], [6.992, 2.678, 12.353], [6.795, 8.417, 12.437], [7.931, 11.106, 12.49], [2.609, 11.854, 12.494], [1.786, 9.186, 12.579], [7.784, 5.567, 12.548], [1.595, 2.396, 12.583], [3.807, 2.494, 14.027], [5.655, 5.585, 14.064], [5.751, 11.499, 14.169], [3.825, 8.751, 14.291], [0.777, 7.12, 14.608], [0.718, 4.063, 14.698], [0.664, 1.009, 14.74], [0.775, 10.071, 14.928], [6.356, 2.549, 15.08], [3.111, 5.534, 15.095], [6.396, 8.565, 15.184], [3.157, 11.644, 15.19], [2.321, 8.485, 16.627], [2.338, 2.537, 16.509], [7.155, 11.594, 16.609], [7.174, 5.618, 16.508], [4.788, 1.071, 16.979], [4.726, 7.046, 16.948], [4.732, 10.085, 17.002], [4.756, 4.059, 16.913], [1.689, 11.614, 17.665], [1.69, 5.54, 17.599], [7.809, 8.544, 17.659], [7.81, 2.57, 17.598], [2.719, 8.565, 19.292], [2.719, 2.557, 19.225], [6.786, 11.601, 19.296], [6.795, 5.562, 19.236], [5.58, 8.552, 19.251], [5.591, 2.585, 19.267], [3.921, 11.626, 19.273], [3.921, 5.529, 19.252], [7.824, 8.589, 20.879], [7.82, 2.545, 20.901], [1.688, 11.56, 20.912], [1.695, 5.59, 20.897], [4.751, 10.091, 21.512], [4.767, 4.06, 21.604], [4.767, 1.051, 21.583], [4.727, 7.072, 21.535], [2.325, 8.599, 21.978], [2.379, 2.539, 21.933], [7.161, 11.589, 21.997], [7.157, 5.576, 21.956]]}, "structure_relaxed_in_r2scan": {"lattice_angstrom": [[8.029, 0.0, 0.0], [0.0, 12.044, 0.0], [2.779, -3.749, 37.641]], "species": ["Ga", "Ga", "Ga", "Ga", "Hf", "Hf", "Hf", "Hf", "Hf", "Hf", "Hf", "Hf", "Ga", "As", "Ga", "As", "Hf", "Ga", "Hf", "Hf", "As", "As", "As", "Al", "Al", "Al", "Al", "Al", "As", "As", "As", "As", "As", "As", "Ga", "Ga", "Ga", "Ga", "Ga", "Ga", "As", "As", "As", "As", "As", "As", "Al", "Al", "Al", "Al", "Al", "Al", "As", "As", "As", "As", "As", "As", "Ga", "Ga", "Ga", "Ga", "Ga", "Ga", "As", "As", "As", "As", "As", "As", "Al", "Al", "Al", "Al", "Al", "Al", "As", "As", "As", "As", "As", "As", "Ga", "Ga", "Ga", "Ga", "Ga", "Ga", "As", "As", "As", "As", "As", "As", "Al", "Al", "Al", "Al", "Al", "Al", "As", "As", "As", "As", "As", "As", "Ga", "Ga", "Ga", "Ga", "Ga", "Ga", "Hf", "As", "Ga", "As", "As", "As", "Hf", "Hf", "Hf", "As", "Hf", "Ga", "Ga", "As", "Hf", "Hf", "Hf", "Hf", "Hf", "Hf", "Hf", "Hf", "Ga", "Ga", "Ga", "Ga", "Ga", "Ga", "Ga", "Ga", "Hf", "Hf", "Hf", "Hf", "Hf", "Hf", "Hf", "Hf", "Hf", "Hf", "Hf", "Hf", "Ga", "Ga", "Ga", "Ga", "Hf", "Hf", "Hf", "Hf", "Hf", "Hf", "Hf", "Hf", "Ga", "Ga", "Ga", "Ga"], "cartesian_positions_angstrom": [[3.49, 0.28, -14.434], [0.411, 3.324, -14.291], [0.387, 9.364, -14.304], [3.577, 6.326, -14.241], [6.05, 7.79, -14.04], [5.972, 4.791, -14.008], [5.949, 10.826, -13.943], [6.019, 1.791, -13.876], [0.899, 0.488, -13.298], [1.053, 6.213, -13.192], [2.961, 3.12, -13.173], [2.928, 9.46, -13.186], [4.142, 0.499, -12.075], [5.198, 8.994, -11.802], [6.78, 6.298, -11.791], [5.236, 3.643, -11.692], [7.906, 9.446, -11.657], [6.766, 0.184, -11.566], [7.927, 3.162, -11.602], [4.041, 6.242, -11.427], [2.049, 11.316, -11.233], [1.887, 7.804, -11.127], [1.958, 4.592, -11.071], [2.195, 1.766, -10.571], [5.847, 10.508, -9.904], [5.85, 1.837, -9.888], [2.051, 9.644, -9.532], [6.289, 6.105, -9.357], [0.06, 2.158, -8.772], [4.009, 6.053, -8.59], [3.817, 1.984, -8.587], [7.884, 9.892, -8.502], [0.449, 6.027, -8.463], [4.065, 10.048, -8.304], [7.975, 0.066, -7.294], [4.007, 4.022, -7.16], [0.042, 4.06, -7.104], [8.027, 7.891, -7.005], [4.106, 7.949, -7.034], [3.923, 0.084, -7.016], [6.022, 0.027, -5.718], [6.022, 3.998, -5.706], [6.052, 8.02, -5.593], [1.884, 0.016, -5.694], [2.038, 4.005, -5.661], [2.052, 8.04, -5.65], [6.022, 10.037, -4.256], [6.022, 2.007, -4.256], [6.022, 6.022, -4.256], [2.007, 10.037, -4.256], [2.007, 2.007, -4.256], [2.007, 6.022, -4.256], [0.0, 10.037, -2.844], [0.0, 2.007, -2.844], [0.0, 6.022, -2.844], [4.015, 10.037, -2.844], [4.015, 2.007, -2.844], [4.015, 6.022, -2.844], [0.0, 0.0, -1.422], [8.029, 4.015, -1.422], [8.029, 8.029, -1.422], [4.015, 12.044, -1.422], [4.015, 4.015, -1.422], [4.015, 8.029, -1.422], [6.022, 0.0, 0.0], [6.022, 4.015, 0.0], [6.022, 8.029, 0.0], [2.007, 0.0, 0.0], [2.007, 4.015, 0.0], [2.007, 8.029, 0.0], [6.022, 10.037, 1.411], [6.022, 2.007, 1.411], [6.022, 6.022, 1.411], [2.007, 10.037, 1.411], [2.007, 2.007, 1.411], [2.007, 6.022, 1.411], [0.0, 10.037, 2.822], [0.0, 2.007, 2.822], [0.0, 6.022, 2.822], [4.015, 10.037, 2.822], [4.015, 2.007, 2.822], [4.015, 6.022, 2.822], [0.0, 0.0, 4.245], [8.029, 4.015, 4.245], [8.029, 8.029, 4.245], [4.015, 12.044, 4.245], [4.015, 4.015, 4.245], [4.015, 8.029, 4.245], [6.042, 0.101, 5.673], [6.018, 3.938, 5.659], [6.033, 8.069, 5.685], [2.015, -0.029, 5.666], [1.994, 3.999, 5.685], [2.004, 7.985, 5.659], [5.909, 5.965, 6.964], [6.132, 10.154, 7.044], [2.088, 9.975, 7.05], [1.991, 6.008, 7.104], [1.952, 1.973, 7.092], [6.043, 2.029, 7.253], [7.888, 5.855, 8.41], [4.131, 10.108, 8.423], [3.916, 2.029, 8.537], [0.131, 10.161, 8.497], [4.007, 6.114, 8.528], [0.062, 1.974, 8.722], [7.623, 8.035, 9.518], [3.177, 4.049, 9.746], [3.552, -0.019, 9.888], [5.221, 8.681, 10.069], [0.854, 12.004, 10.084], [0.495, 4.017, 10.216], [5.855, 5.822, 10.483], [1.128, 7.309, 11.324], [4.596, 10.185, 11.94], [4.779, 3.878, 11.863], [4.971, 0.87, 11.961], [4.382, 7.214, 12.163], [2.581, 5.204, 12.369], [6.97, 2.61, 12.371], [6.785, 8.486, 12.49], [7.904, 11.27, 12.645], [2.531, 11.879, 12.481], [1.644, 9.177, 12.693], [7.815, 5.504, 12.546], [1.569, 2.479, 12.612], [3.792, 2.475, 14.057], [5.666, 5.535, 14.035], [5.72, 11.498, 14.182], [3.803, 8.76, 14.251], [0.726, 7.108, 14.648], [0.731, 4.06, 14.767], [0.68, 1.005, 14.784], [0.746, 10.064, 15.045], [6.339, 2.544, 15.078], [3.126, 5.58, 15.087], [6.357, 8.582, 15.202], [3.144, 11.629, 15.172], [2.326, 8.426, 16.618], [2.338, 2.532, 16.547], [7.116, 11.613, 16.639], [7.162, 5.601, 16.533], [4.779, 1.072, 16.983], [4.738, 7.04, 16.968], [4.689, 10.083, 16.987], [4.75, 4.058, 16.927], [1.67, 11.69, 17.64], [1.69, 5.525, 17.574], [7.804, 8.511, 17.634], [7.793, 2.557, 17.574], [2.721, 8.57, 19.264], [2.721, 2.59, 19.233], [6.747, 11.584, 19.296], [6.755, 5.534, 19.229], [5.599, 8.577, 19.228], [5.607, 2.606, 19.258], [3.871, 11.642, 19.247], [3.875, 5.508, 19.243], [7.793, 8.568, 20.887], [7.812, 2.542, 20.888], [1.693, 11.523, 20.908], [1.675, 5.624, 20.879], [4.702, 10.095, 21.454], [4.742, 4.065, 21.581], [4.834, 1.044, 21.547], [4.718, 7.068, 21.475], [2.303, 8.585, 21.922], [2.392, 2.486, 21.913], [7.155, 11.494, 21.957], [7.127, 5.571, 21.918]]}}, {"contact_face": "(10-10)", "contact_strains_percent": [7.0, -0.0], "area_angstrom2": 96.7, "formula": "Al24As54Ga48Hf44", "electron_barrier_eV": 0.98, "hole_barrier_eV": 0.76, "interface_energy_J_per_m2": 0.29, "rough_electron_barriers_at_the_semiconductors_upper_and_lower_faces_from_the_field_in_its_middle_eV": [1.12, 0.84], "k_mesh": [6, 2, 1], "largest_force_eV_per_angstrom": 0.05, "relaxation_settled": true, "thickest_mixed_layer_angstrom": 0.2, "contact_atoms": 68, "contact_atoms_over_3.6_angstrom_from_the_semiconductors": 40, "structure_from_the_learned_potential": {"lattice_angstrom": [[4.015, 4.015, 0.0], [-12.044, 12.044, 0.0], [-1.921, 1.86, 37.895]], "species": ["Ga", "Ga", "Ga", "Ga", "Hf", "Hf", "Hf", "Hf", "Hf", "Hf", "Hf", "Hf", "As", "Hf", "Hf", "Ga", "Hf", "Hf", "Ga", "As", "As", "As", "As", "As", "Al", "Al", "Al", "Al", "Al", "Al", "As", "As", "As", "As", "As", "As", "Ga", "Ga", "Ga", "Ga", "Ga", "Ga", "As", "As", "As", "As", "As", "As", "Al", "Al", "Al", "Al", "Al", "Al", "As", "As", "As", "As", "As", "As", "Ga", "Ga", "Ga", "Ga", "Ga", "Ga", "As", "As", "As", "As", "As", "As", "Al", "Al", "Al", "Al", "Al", "Al", "As", "As", "As", "As", "As", "As", "Ga", "Ga", "Ga", "Ga", "Ga", "Ga", "As", "As", "As", "As", "As", "As", "Al", "Al", "Al", "Al", "Al", "Al", "As", "As", "As", "As", "As", "As", "Ga", "Ga", "Ga", "Ga", "Ga", "Ga", "As", "As", "As", "As", "Ga", "Hf", "Ga", "Hf", "Hf", "As", "Hf", "As", "Hf", "Hf", "Hf", "Hf", "Hf", "Hf", "Hf", "Hf", "Ga", "Ga", "Ga", "Ga", "Ga", "Ga", "Ga", "Ga", "Hf", "Hf", "Hf", "Hf", "Hf", "Hf", "Hf", "Hf", "Hf", "Hf", "Hf", "Hf", "Ga", "Ga", "Ga", "Ga", "Hf", "Hf", "Hf", "Hf", "Hf", "Hf", "Hf", "Hf", "Ga", "Ga", "Ga", "Ga"], "cartesian_positions_angstrom": [[1.671, 4.41, -14.894], [-8.788, 10.842, -14.91], [-4.351, 10.411, -14.876], [-2.748, 4.829, -14.845], [-11.57, 11.642, -14.472], [-5.557, 5.589, -14.442], [-9.534, 13.637, -14.443], [-3.583, 7.616, -14.302], [-6.836, 8.857, -13.937], [-6.328, 12.42, -13.895], [-0.779, 2.851, -13.856], [-0.3, 6.366, -13.817], [0.822, 1.239, -12.24], [2.051, 4.069, -12.233], [-9.204, 11.231, -12.228], [-5.293, 7.363, -12.186], [-3.21, 5.245, -12.172], [-3.998, 10.092, -12.142], [-7.895, 14.076, -12.066], [-1.917, 8.035, -11.982], [-6.623, 10.617, -11.902], [-8.572, 8.639, -11.807], [-2.54, 2.685, -11.737], [-0.552, 4.575, -11.724], [-5.856, 6.036, -10.144], [2.195, 2.384, -9.978], [-1.697, 6.174, -10.001], [-6.258, 13.578, -9.892], [2.094, 5.335, -9.678], [-6.144, 11.001, -9.528], [-3.956, 10.039, -8.758], [-3.87, 5.908, -8.697], [0.114, 2.008, -8.551], [-8.181, 10.136, -8.512], [0.102, 6.006, -8.403], [-8.094, 14.06, -8.334], [-4.009, 8.027, -7.262], [-7.991, 8.079, -7.179], [0.019, 0.052, -7.053], [-0.034, 3.943, -7.058], [-3.968, 4.023, -7.062], [-8.113, 12.047, -6.983], [-5.993, 12.024, -5.697], [-10.081, 12.047, -5.582], [-2.027, 8.038, -5.737], [-5.98, 8.021, -5.744], [1.994, 4.028, -5.66], [-2.007, 4.016, -5.632], [-6.022, 10.037, -4.256], [-10.037, 10.037, -4.256], [-2.007, 6.022, -4.256], [-6.022, 6.022, -4.256], [2.007, 2.007, -4.256], [-2.007, 2.007, -4.256], [-4.015, 10.037, -2.844], [-8.029, 10.037, -2.844], [0.0, 6.022, -2.844], [-4.015, 6.022, -2.844], [-8.029, 14.051, -2.844], [0.0, 2.007, -2.844], [-8.029, 8.029, -1.422], [-8.029, 12.044, -1.422], [-4.015, 4.015, -1.422], [-4.015, 8.029, -1.422], [0.0, 0.0, -1.422], [0.0, 4.015, -1.422], [-6.022, 12.044, -0.0], [-10.037, 12.044, -0.0], [-2.007, 8.029, -0.0], [-6.022, 8.029, -0.0], [2.007, 4.015, -0.0], [-2.007, 4.015, -0.0], [-6.022, 10.037, 1.411], [-10.037, 10.037, 1.411], [-2.007, 6.022, 1.411], [-6.022, 6.022, 1.411], [2.007, 2.007, 1.411], [-2.007, 2.007, 1.411], [-4.015, 10.037, 2.822], [-8.029, 10.037, 2.822], [0.0, 6.022, 2.822], [-4.015, 6.022, 2.822], [-8.029, 14.051, 2.822], [0.0, 2.007, 2.822], [-8.029, 8.029, 4.245], [-8.029, 12.044, 4.245], [-4.015, 4.015, 4.245], [-4.015, 8.029, 4.245], [0.0, 0.0, 4.245], [0.0, 4.015, 4.245], [-6.041, 12.056, 5.666], [-10.035, 12.047, 5.632], [-1.979, 7.983, 5.709], [-6.026, 8.055, 5.562], [2.002, 4.038, 5.747], [-2.001, 3.979, 5.746], [-5.996, 6.097, 6.948], [-6.102, 9.991, 7.001], [2.0, 1.956, 7.066], [-9.981, 10.077, 7.05], [-2.002, 5.968, 7.201], [-2.018, 2.017, 7.263], [-4.032, 10.073, 8.217], [-8.002, 13.94, 8.395], [-4.098, 6.19, 8.478], [-8.029, 9.873, 8.518], [0.099, 1.871, 8.654], [-0.008, 5.966, 8.789], [-1.03, 8.19, 9.466], [-7.299, 11.906, 9.628], [-3.521, 8.297, 9.851], [-4.471, 11.771, 9.862], [3.704, 3.699, 9.984], [0.455, 3.772, 10.163], [-10.469, 10.52, 11.696], [-8.606, 12.505, 11.723], [-2.478, 6.46, 11.804], [-4.492, 4.533, 11.856], [2.173, 3.825, 12.039], [0.092, 5.939, 12.045], [-3.93, 9.862, 12.065], [0.877, 1.056, 12.131], [-5.962, 11.964, 12.151], [-1.198, 3.116, 12.143], [-5.031, 7.128, 12.175], [-7.027, 9.203, 12.226], [-8.241, 14.249, 13.797], [-8.727, 10.724, 13.82], [-2.266, 8.256, 13.857], [-2.69, 4.707, 13.869], [2.546, 5.447, 14.338], [0.546, 3.443, 14.344], [-7.466, 7.467, 14.367], [-5.455, 9.481, 14.474], [-0.241, 6.252, 14.818], [-10.721, 12.692, 14.817], [-4.686, 6.69, 14.876], [-6.261, 12.301, 14.854], [-7.679, 9.654, 16.264], [-1.624, 3.619, 16.246], [2.72, 3.284, 16.227], [-3.272, 9.323, 16.299], [-8.495, 12.495, 16.628], [-2.461, 6.469, 16.66], [-10.511, 10.493, 16.649], [-4.466, 4.454, 16.652], [-5.162, 11.177, 17.33], [0.86, 5.146, 17.311], [0.227, 1.763, 17.305], [-5.802, 7.808, 17.355], [-8.008, 10.011, 18.931], [-1.981, 3.992, 18.917], [-8.965, 14.974, 18.9], [-2.944, 8.95, 18.965], [-6.79, 12.793, 18.919], [-0.757, 6.784, 18.932], [-10.184, 12.191, 18.916], [-4.165, 6.16, 18.94], [0.868, 5.162, 20.528], [-5.153, 11.168, 20.542], [0.225, 1.786, 20.512], [-5.797, 7.771, 20.563], [-10.492, 10.471, 21.185], [-4.482, 4.472, 21.22], [-8.491, 12.489, 21.198], [-2.467, 6.476, 21.214], [2.742, 3.293, 21.564], [-3.32, 9.277, 21.644], [-1.629, 3.658, 21.588], [-7.629, 9.65, 21.597]]}, "structure_relaxed_in_r2scan": {"lattice_angstrom": [[4.015, 4.015, 0.0], [-12.044, 12.044, 0.0], [-1.945, 1.869, 37.92]], "species": ["Ga", "Ga", "Ga", "Ga", "Hf", "Hf", "Hf", "Hf", "Hf", "Hf", "Hf", "Hf", "As", "Hf", "Hf", "Ga", "Hf", "Hf", "Ga", "As", "As", "As", "As", "As", "Al", "Al", "Al", "Al", "Al", "Al", "As", "As", "As", "As", "As", "As", "Ga", "Ga", "Ga", "Ga", "Ga", "Ga", "As", "As", "As", "As", "As", "As", "Al", "Al", "Al", "Al", "Al", "Al", "As", "As", "As", "As", "As", "As", "Ga", "Ga", "Ga", "Ga", "Ga", "Ga", "As", "As", "As", "As", "As", "As", "Al", "Al", "Al", "Al", "Al", "Al", "As", "As", "As", "As", "As", "As", "Ga", "Ga", "Ga", "Ga", "Ga", "Ga", "As", "As", "As", "As", "As", "As", "Al", "Al", "Al", "Al", "Al", "Al", "As", "As", "As", "As", "As", "As", "Ga", "Ga", "Ga", "Ga", "Ga", "Ga", "As", "As", "As", "As", "Ga", "Hf", "Ga", "Hf", "Hf", "As", "Hf", "As", "Hf", "Hf", "Hf", "Hf", "Hf", "Hf", "Hf", "Hf", "Ga", "Ga", "Ga", "Ga", "Ga", "Ga", "Ga", "Ga", "Hf", "Hf", "Hf", "Hf", "Hf", "Hf", "Hf", "Hf", "Hf", "Hf", "Hf", "Hf", "Ga", "Ga", "Ga", "Ga", "Hf", "Hf", "Hf", "Hf", "Hf", "Hf", "Hf", "Hf", "Ga", "Ga", "Ga", "Ga"], "cartesian_positions_angstrom": [[1.729, 4.364, -14.947], [-8.738, 10.789, -14.945], [-4.338, 10.377, -14.901], [-2.685, 4.811, -14.872], [-11.526, 11.567, -14.582], [-5.517, 5.576, -14.555], [-9.492, 13.587, -14.533], [-3.518, 7.597, -14.338], [-6.827, 8.842, -14.023], [-6.281, 12.371, -13.969], [-0.714, 2.792, -13.921], [-0.257, 6.34, -13.874], [0.9, 1.193, -12.292], [2.106, 4.049, -12.249], [-9.209, 11.189, -12.255], [-5.318, 7.269, -12.277], [-3.209, 5.256, -12.188], [-3.947, 10.047, -12.171], [-7.879, 14.011, -12.2], [-1.915, 8.008, -11.997], [-6.595, 10.526, -11.904], [-8.524, 8.612, -11.791], [-2.466, 2.7, -11.733], [-0.531, 4.561, -11.746], [-5.838, 5.97, -10.155], [2.13, 2.432, -9.945], [-1.789, 6.185, -9.974], [-6.214, 13.61, -9.854], [2.047, 5.337, -9.659], [-6.125, 11.036, -9.514], [-3.944, 10.057, -8.744], [-3.906, 5.945, -8.632], [0.084, 2.015, -8.537], [-8.141, 10.113, -8.487], [0.051, 6.019, -8.41], [-8.097, 14.077, -8.362], [-4.022, 8.061, -7.228], [-7.983, 8.066, -7.153], [0.011, 0.05, -7.041], [-0.055, 3.962, -7.053], [-3.989, 4.028, -7.05], [-8.111, 12.053, -7.0], [-6.003, 12.029, -5.698], [-10.079, 12.049, -5.589], [-2.039, 8.037, -5.721], [-5.986, 8.024, -5.714], [1.983, 4.032, -5.662], [-2.021, 4.015, -5.629], [-6.022, 10.037, -4.256], [-10.037, 10.037, -4.256], [-2.007, 6.022, -4.256], [-6.022, 6.022, -4.256], [2.007, 2.007, -4.256], [-2.007, 2.007, -4.256], [-4.015, 10.037, -2.844], [-8.029, 10.037, -2.844], [0.0, 6.022, -2.844], [-4.015, 6.022, -2.844], [-8.029, 14.051, -2.844], [0.0, 2.007, -2.844], [-8.029, 8.029, -1.422], [-8.029, 12.044, -1.422], [-4.015, 4.015, -1.422], [-4.015, 8.029, -1.422], [0.0, 0.0, -1.422], [0.0, 4.015, -1.422], [-6.022, 12.044, 0.0], [-10.037, 12.044, 0.0], [-2.007, 8.029, 0.0], [-6.022, 8.029, 0.0], [2.007, 4.015, 0.0], [-2.007, 4.015, 0.0], [-6.022, 10.037, 1.411], [-10.037, 10.037, 1.411], [-2.007, 6.022, 1.411], [-6.022, 6.022, 1.411], [2.007, 2.007, 1.411], [-2.007, 2.007, 1.411], [-4.015, 10.037, 2.822], [-8.029, 10.037, 2.822], [0.0, 6.022, 2.822], [-4.015, 6.022, 2.822], [-8.029, 14.051, 2.822], [0.0, 2.007, 2.822], [-8.029, 8.029, 4.245], [-8.029, 12.044, 4.245], [-4.015, 4.015, 4.245], [-4.015, 8.029, 4.245], [0.0, 0.0, 4.245], [0.0, 4.015, 4.245], [-6.044, 12.073, 5.656], [-10.039, 12.074, 5.622], [-1.994, 8.012, 5.688], [-6.028, 8.065, 5.57], [2.004, 4.062, 5.712], [-2.013, 4.004, 5.697], [-6.017, 6.11, 6.974], [-6.097, 10.017, 7.001], [1.98, 2.0, 7.049], [-10.021, 10.104, 7.037], [-2.024, 5.988, 7.149], [-2.048, 2.048, 7.204], [-4.05, 10.107, 8.268], [-8.036, 14.03, 8.403], [-4.088, 6.179, 8.466], [-8.054, 9.952, 8.48], [0.051, 1.951, 8.584], [-0.04, 5.987, 8.678], [-1.056, 8.164, 9.429], [-7.313, 11.994, 9.598], [-3.544, 8.282, 9.824], [-4.531, 11.904, 9.821], [3.777, 3.836, 9.97], [0.402, 3.838, 10.136], [-10.435, 10.486, 11.742], [-8.616, 12.434, 11.737], [-2.469, 6.379, 11.804], [-4.421, 4.526, 11.848], [2.177, 3.777, 12.112], [0.13, 5.882, 12.13], [-3.838, 9.798, 12.186], [0.871, 1.028, 12.186], [-5.93, 11.872, 12.149], [-1.119, 3.078, 12.272], [-5.019, 7.161, 12.196], [-7.015, 9.126, 12.295], [-8.21, 14.217, 13.875], [-8.677, 10.676, 13.902], [-2.216, 8.21, 13.952], [-2.661, 4.66, 13.966], [2.595, 5.364, 14.466], [0.571, 3.416, 14.464], [-7.412, 7.409, 14.447], [-5.393, 9.443, 14.574], [-0.22, 6.231, 14.872], [-10.663, 12.656, 14.868], [-4.634, 6.629, 14.9], [-6.218, 12.258, 14.9], [-7.665, 9.616, 16.299], [-1.624, 3.588, 16.305], [2.769, 3.202, 16.277], [-3.207, 9.268, 16.352], [-8.447, 12.442, 16.656], [-2.436, 6.443, 16.706], [-10.478, 10.46, 16.678], [-4.439, 4.428, 16.695], [-5.115, 11.124, 17.353], [0.894, 5.102, 17.337], [0.252, 1.719, 17.327], [-5.755, 7.778, 17.37], [-8.018, 10.008, 18.943], [-1.996, 4.003, 18.949], [-8.899, 14.897, 18.913], [-2.876, 8.879, 18.996], [-6.749, 12.747, 18.93], [-0.716, 6.746, 18.963], [-10.174, 12.157, 18.931], [-4.154, 6.14, 18.961], [0.906, 5.107, 20.536], [-5.127, 11.156, 20.569], [0.24, 1.744, 20.523], [-5.774, 7.745, 20.582], [-10.463, 10.428, 21.189], [-4.47, 4.466, 21.253], [-8.472, 12.463, 21.187], [-2.441, 6.441, 21.216], [2.788, 3.218, 21.55], [-3.301, 9.208, 21.656], [-1.636, 3.642, 21.596], [-7.605, 9.666, 21.59]]}}], "notes_on_the_results": {"notes": ["in 1 of its 2 cells the two crystals have mixed, so the interface isn't abrupt: the barrier there is that of the mixed layer found, and not of the contact's own crystal and face, and the interface energy includes the heat of that reaction, as far as this thin cell and short search let it go", "the search could add or remove atoms at the chemical potentials given, as if from a reservoir, and the interface energy includes what that gained; had the two crystals been their only source, with pure elements left over or the alloy's proportions shifted, the same cells would give 0.53 J/m², or less if those elements reacted in turn", "along (001) this ordered alloy is a stack of pure planes, and the search tried only three of each face's four endings, so which parent compound's layer meets the contact, and a surplus of up to a plane, may come from that limit or from only a slight preference"]}, "run_times": ["structure search with the learned potential PET-MAD, 2 runs (170 atoms): 878 to 885 s each on 16 vCPUs (AMD EPYC).", "r²SCAN relaxation of a contact's cell in our DFT code, 2 runs (170 atoms): 228 to 324 s each on 32 vCPUs (Intel Xeon).", "r²SCAN single point of a contact's cell in our DFT code, 2 runs (170 atoms): 154 to 353 s each on 32 vCPUs (AMD EPYC, Intel Xeon).", "r²SCAN single point of the bulk semiconductor in our DFT code (4 atoms): 3 s on 16 vCPUs (AMD EPYC).", "r²SCAN single points of the bulk references in our DFT code, 4 runs (2 to 16 atoms): 6 to 48 s each on 8 vCPUs (AMD EPYC, Intel Xeon).", "r²SCAN single points of the bulk references in our DFT code, 2 runs (1 to 2 atoms): 5 to 6 s each on 16 vCPUs (AMD EPYC)."]}